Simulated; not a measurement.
{"formula": "C10H17BN4O5", "space_group": "P2_1", "property": "relaxed structure and formation energy", "method": {"name": "r²SCAN+rVV10", "program": "dft", "known_error": "On molecular and organic crystals with hydrogen in our tests, none with a Hubbard U, it put 14 formation energies 0.1 eV per atom below their measured enthalpies, and made volumes 5% too small, on average. Its competing phases and elements may have used any of our builds. Put on one zero, their energies agreed within 0.13 meV per atom in nine of ten, but about one magnetic run in fifty ended in another state."}, "notes": ["The hull is built from a list of measured and predicted phases of these elements, in the same method. Most of those were relaxed by a learned potential and then loosely by DFT, which in a few left the potential's cell as it was.", "The formation energy leaves out zero-point energy, which matters with so much hydrogen, and in our tests those of compounds rich in N–H bonds lay 0.06 to 0.19 eV per atom below their measured enthalpies.", "The cohesive energy is relative to free atoms, and not to free molecules.", "An organic compound can lie far above the hull and still keep, since its bonds change only over high barriers.", "The groups are judged by their atoms' distances, and leave out bonds to metals.", "A label such as C1 counts that element's sites, in the structure's order.", "The formation energy is relative to graphite, H₂ molecules, α-rhombohedral B, O₂ molecules and N₂ molecules.", "Our list of phases has no other structure of this formula, so none was compared.", "In a crystal of molecules, the gap in r²SCAN+rVV10 was typically 35 to 45% narrower than by G₀W₀ in our tests."], "values": {"formation_energy_eV_per_atom": -0.378, "energy_above_hull_meV_per_atom": 252, "cohesive_energy_eV_per_atom": 4.61, "band_gap_eV": 3.76, "gap_is_direct": true, "least_direct_gap_eV": 3.76, "density_g_per_cm3": 1.49, "volume_Å3_per_atom": 8.54, "magnetic_order": "none", "covalent_groups_of_non_metals_per_formula_unit": {"C10H15BN4O4": 1, "H2O": 1}, "dimensions_of_bonding": 0, "is_polar": true, "nearest_neighbours_Å": {"H–O": 0.98, "H–N": 1.02, "C–H": 1.08, "C–N": 1.16, "H–B": 1.2, "C–O": 1.23}, "neighbours": {"C1": "1 H at 1.08 Å, 1 C at 1.35 Å and 1 N at 1.35 Å (C–C–N 121°)", "C2": "2 H at 1.09 Å (108° apart), 1 O at 1.43 Å and 1 C at 1.51 Å (O–C–C 113°)", "C3": "2 N at 1.32 and 1.36 Å and 1 C at 1.42 Å", "C4": "1 H at 1.08 Å and 2 C at 1.35 and 1.42 Å (C–C–C 119°)", "C5": "1 O at 1.23 Å and 2 N at 1.38 Å", "C6": "1 N at 1.16 Å and 1 B at 1.57 Å (N–C–B 178°)", "C7 and C9": "1 H at 1.10 Å, 1 O at 1.41 to 1.44 Å and 2 C at 1.51 to 1.53 Å", "C8": "1 H at 1.09 Å, 1 O at 1.41 Å, 1 N at 1.49 Å and 1 C at 1.53 Å", "C10": "2 H at 1.09 Å (109° apart) and 2 C at 1.53 Å (C–C–C 103°)", "H1 and H7": "1 B at 1.20 to 1.21 Å", "H2, H3, H5, H6, H10, H11, H12, H13 and H17": "1 C at 1.08 to 1.10 Å", "H4": "1 O at 0.98 Å, facing 1 N at 1.81 Å (O–H···N 178°)", "H8 and H16": "1 O at 0.98 Å, facing 1 O at 1.76 to 1.77 Å (O–H···O 160 to 169°)", "H9 and H14": "1 N at 1.02 Å, facing 1 O at 1.93 to 1.96 Å (N–H···O 153 to 155°)", "H15": "1 O at 0.99 Å, facing 1 O at 1.65 Å (O–H···O 174°)", "B": "2 H at 1.20 and 1.21 Å (110° apart), 1 C at 1.57 Å and 1 N at 1.58 Å (C–B–N 109°)", "O1 and O5": "1 H at 0.98 to 0.99 Å and 1 C at 1.41 to 1.43 Å", "O2": "2 C at 1.41 and 1.44 Å (110° apart)", "O3": "2 H at 0.98 Å (103° apart)", "O4": "1 C at 1.23 Å", "N1": "2 C at 1.36 and 1.38 Å (121° apart) and 1 B at 1.58 Å", "N2": "3 C (1 at 1.35, 1 at 1.38 and 1 at 1.49 Å)", "N3": "2 H at 1.02 Å (118° apart) and 1 C at 1.32 Å", "N4": "1 C at 1.16 Å"}, "lowest_mixture_of_other_formulas": [{"formula": "NH3·H2O", "space_group": "Pbca", "share_of_atoms": 0.441, "formation_energy_eV_per_atom": -0.675}, {"formula": "C", "share_of_atoms": 0.257}, {"formula": "NH4CH2O2N", "space_group": "Ibam", "share_of_atoms": 0.149, "formation_energy_eV_per_atom": -0.731, "structure_is_from": "the Materials Project"}, {"formula": "NH4B3O5", "space_group": "C2/c", "share_of_atoms": 0.117, "formation_energy_eV_per_atom": -1.793, "structure_is_from": "the Materials Project"}, {"formula": "NH3", "space_group": "P2_13", "share_of_atoms": 0.036, "formation_energy_eV_per_atom": -0.365, "structure_is_from": "the Materials Project"}], "energy_above_that_mixture_meV_per_atom": 252}, "structure": {"cell": {"a": 6.805, "b": 7.914, "c": 11.763, "beta": 93.96}, "sites": [["C", "2a", 0.0547, 0, 0.3873], ["C", "2a", 0.1086, 0.4194, 0.9574], ["C", "2a", 0.1524, 0.0135, 0.5862], ["C", "2a", 0.1998, 0.0209, 0.4705], ["C", "2a", 0.1881, 0.484, 0.4761], ["C", "2a", 0.2195, 0.6386, 0.2313], ["C", "2a", 0.2633, 0.4433, 0.8731], ["C", "2a", 0.2936, 0.4403, 0.6776], ["C", "2a", 0.3048, 0.6249, 0.8392], ["C", "2a", 0.3981, 0.5981, 0.7257], ["H", "2a", 0.0302, 0.9539, 0.801], ["H", "2a", 0.0801, 0.9992, 0.2976], ["H", "2a", 0.0869, 0.2849, 0.9739], ["H", "2a", 0.1552, 0.9172, 0.1223], ["H", "2a", 0.1643, 0.4779, 0.0374], ["H", "2a", 0.1655, 0.6946, 0.8272], ["H", "2a", 0.2202, 0.3542, 0.2627], ["H", "2a", 0.2352, 0.0253, 0.968], ["H", "2a", 0.2702, 0.0365, 0.7527], ["H", "2a", 0.3509, 0.0397, 0.4514], ["H", "2a", 0.3851, 0.7053, 0.6676], ["H", "2a", 0.4014, 0.3863, 0.9083], ["H", "2a", 0.3935, 0.3537, 0.6383], ["H", "2a", 0.4349, 0.0303, 0.645], ["H", "2a", 0.4071, 0.8268, 0.9212], ["H", "2a", 0.4433, 0.0976, 0.9599], ["H", "2a", 0.446, 0.0702, 0.2551], ["B", "2a", 0.1096, 0.4732, 0.2656], ["O", "2a", 0.0742, 0.9988, 0.0772], ["O", "2a", 0.2036, 0.3611, 0.7674], ["O", "2a", 0.344, 0.0287, 0.917], ["O", "2a", 0.3626, 0.48, 0.4564], ["O", "2a", 0.4304, 0.7032, 0.9238], ["N", "2a", 0.0396, 0.4935, 0.3899], ["N", "2a", 0.1345, 0.4765, 0.5873], ["N", "2a", 0.294, 0.0253, 0.6684], ["N", "2a", 0.2983, 0.7601, 0.2035]], "relaxed_in": "r²SCAN+rVV10", "before_relaxation": {"source": "a measured one from the Crystallography Open Database", "space_group": "P2_1", "cell": {"a": 6.879, "b": 8.215, "c": 11.961, "beta": 93.3}, "sites": [["C", "2a", 0.052, 0, 0.3858], ["C", "2a", 0.1033, 0.4106, 0.9555], ["C", "2a", 0.1422, 0.0133, 0.5807], ["C", "2a", 0.1912, 0.0205, 0.4671], ["C", "2a", 0.193, 0.4839, 0.4815], ["C", "2a", 0.227, 0.6339, 0.2386], ["C", "2a", 0.2575, 0.4415, 0.8731], ["C", "2a", 0.2923, 0.4456, 0.6808], ["C", "2a", 0.2938, 0.6175, 0.8422], ["C", "2a", 0.3865, 0.5994, 0.7301], ["H", "2a", 0.001, 0.9518, 0.788], ["H", "2a", 0.074, 0.9988, 0.311], ["H", "2a", 0.079, 0.2998, 0.959], ["H", "2a", 0.129, 0.9308, 0.123], ["H", "2a", 0.149, 0.4638, 0.032], ["H", "2a", 0.176, 0.6768, 0.828], ["H", "2a", 0.215, 0.3728, 0.269], ["H", "2a", 0.255, 0.0228, 0.945], ["H", "2a", 0.258, 0.0418, 0.735], ["H", "2a", 0.326, 0.0438, 0.453], ["H", "2a", 0.352, 0.6958, 0.681], ["H", "2a", 0.385, 0.3908, 0.906], ["H", "2a", 0.386, 0.3718, 0.644], ["H", "2a", 0.403, 0.0368, 0.645], ["H", "2a", 0.415, 0.7778, 0.921], ["H", "2a", 0.433, 0.0738, 0.945], ["H", "2a", 0.474, 0.0748, 0.248], ["B", "2a", 0.1197, 0.4716, 0.2729], ["O", "2a", 0.0783, 0.9849, 0.0777], ["O", "2a", 0.2014, 0.3646, 0.7674], ["O", "2a", 0.3471, 0.0184, 0.9111], ["O", "2a", 0.3645, 0.4801, 0.4621], ["O", "2a", 0.4181, 0.691, 0.9268], ["N", "2a", 0.0475, 0.4937, 0.3963], ["N", "2a", 0.1372, 0.477, 0.5903], ["N", "2a", 0.2801, 0.0268, 0.6615], ["N", "2a", 0.304, 0.7488, 0.2115]]}}, "measured": ["Measured at 298 K: a = 6.879 Å, b = 8.215 Å, c = 11.961 Å and β = 93.30° (Singh et al., Acta Crystallographica C, 1996; COD 2004580). The relaxed volume is 6.3% smaller. In the measured cell, the relaxed fractional coordinates put every atom but H within 0.13 Å of its measured place, and every H within 0.39 Å. A measured place of H is often rough, above all where it was found with X-rays, which hardly see H and put it too near the atom that it is bonded to."], "notes_on_the_results": {"notes": ["DFT reaches this structure both by itself and after a learned potential has taken the relaxation's first steps. No distortion of lower symmetry was looked for, except any that an order of spins or orbitals brings, so the crystal may be unstable against one.", "Its volume ends 6% smaller than in the measured structure from which it began. The calculation leaves out thermal and zero-point expansion.", "The strongest bonds, judged by their lengths, form separate C₁₀H₁₅BO₄N₄ and H₂O groups, and the shortest contact between those is H–O at 1.65 Å. Between atoms other than H it is O–O at 2.64 Å.", "No moments survive from a start with parallel spins.", "The band gap is direct, at a point near k = (0.3, 0, 0.33). The valence bands are as high at the zone-boundary point k = (0, 0, 0.5), to within 0.01 eV. The conduction bands are as low at the zone-boundary point k = (0.5, 0, −0.5), to within 0.01 eV. Here k is in the reciprocal axes of the conventional cell."]}, "run_times": {"relaxation_and_ground_state": ["The learned potential PET-MAD, first guess at the structure, which DFT may not use (74 atoms): 94 s on 4 vCPUs (AMD EPYC).", "r²SCAN+rVV10 single point, 2 runs (74 atoms, 18 k-points, spin-polarised): 20 to 24 s each on 16 vCPUs.", "r²SCAN+rVV10 relaxation, 4 runs (74 atoms): from 21 s (12 k-points, 6 steps) to 53 s (72 k-points, 2 steps) on 16 vCPUs, summing to 2.7 min.", "r²SCAN+rVV10 single point with band energies, 2 runs (74 atoms, 18 k-points): 30 s (bands at 44 k-points) and 88 s (bands at 70 k-points) on 16 vCPUs.", "Together these used 93 vCPU-minutes."]}}